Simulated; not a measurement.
{"material": "amorphous Mo₆₇Si₃₃", "nominal_atomic_percent": {"Mo": 67.0, "Si": 33.0}, "how_its_cells_were_made": "The learned potential PET-MAD-S 1.6 cooled 6 melts of about 100 atoms (starting temperature 2400 to 2900 K) at 26 to 32 K/ps, with its pressure corrected to DFT's, to 45% of their starting temperature, and then to 300 K in a few ps. VASP, in r²SCAN at one k-point, without spin, then relaxed each glass's atoms and volume at 0 K. So fast a quench leaves more disorder than a real glass has, and the composition may really crystallise or unmix.", "cell": "Number 5 of 6. One cell's values scatter about the glass's.", "atoms_in_the_cell": {"Mo": 67, "Si": 33}, "structure": {"method": "A learned potential's quench, relaxed in r²SCAN by VASP.", "cubic_cell_side_angstrom": 11.401, "positions_angstrom": {"Mo": [[3.34, 11.33, 3.7], [3.41, 7.53, 9.64], [8.88, 2.55, 0.57], [7.89, 9.25, 7.98], [3.44, 4.94, 10.91], [8.5, 0.28, 9.16], [2.1, 9.98, 8.46], [5.15, 6.18, 5.4], [2.25, 2.94, 9.92], [11.25, 1.56, 5.8], [10.7, 4.5, 6.41], [6.91, 2.08, 5.2], [5.84, 0.38, 9.53], [7.28, 9.4, 2.88], [3.99, 4.97, 8.04], [9.83, 9.2, 0.99], [0.04, 0.83, 8.53], [4.61, 8.86, 3.65], [8.72, 0.38, 4.57], [0.38, 9.78, 6.41], [10.63, 1.5, 2.83], [0.95, 10.93, 1.54], [5.09, 8.9, 0.89], [10.73, 9.7, 9.14], [7.65, 6.67, 6.81], [6.31, 1.66, 0.71], [7.81, 2.62, 2.84], [10.48, 6.38, 1.26], [3.52, 4.52, 3.08], [0.83, 6.59, 5.86], [3.07, 7.48, 6.75], [1.86, 2.05, 2.54], [2.11, 2.87, 7.12], [4.82, 9.73, 7.94], [0.48, 2.11, 0.27], [3.31, 0.83, 8.79], [0.75, 3.84, 4.38], [1.24, 8.94, 10.94], [5.57, 6.67, 2.54], [9.15, 4.78, 8.57], [3.55, 0.52, 0.57], [7.31, 2.98, 9.73], [10.08, 7.27, 7.37], [1.75, 8.97, 4.02], [5.94, 8.85, 5.79], [7.63, 7.35, 0.54], [11.08, 4.47, 10.73], [10.32, 10.13, 3.29], [9.85, 5.91, 4.35], [10.6, 3.96, 2.16], [8.69, 9.02, 5.43], [6.11, 8.52, 9.9], [2.85, 7.07, 1.41], [6.16, 5.51, 9.62], [1.42, 5.41, 8.46], [7.82, 4.53, 5.4], [4.84, 3.54, 5.86], [6.09, 4.28, 0.85], [7.07, 11.24, 6.79], [4.44, 0.75, 6.15], [4.93, 1.99, 3.14], [7.07, 10.57, 0.27], [10.41, 7.12, 10.06], [10.2, 0.1, 11.23], [8.94, 2.25, 7.18], [8.14, 5.24, 2.44], [0.97, 6.16, 3.12]], "Si": [[9.11, 7.76, 2.85], [2.88, 2.37, 4.76], [9.79, 2.33, 9.75], [3.23, 9.88, 5.91], [4.82, 2.74, 10.18], [2.72, 4.96, 5.72], [5.99, 4.31, 3.62], [0.92, 0.04, 4.17], [0.59, 8.35, 1.92], [8.12, 7.01, 9.29], [6.13, 11.13, 4.4], [8.54, 5.05, 11.15], [3.18, 6.84, 4.07], [10.86, 8.14, 4.67], [5.39, 11.06, 2.12], [1.43, 0.05, 10.48], [6.64, 4.27, 7.54], [9.61, 3.02, 4.58], [7.31, 7.07, 4.31], [9.67, 11.05, 6.93], [5.11, 6.6, 0.12], [8.59, 9.24, 10.32], [5.33, 7.2, 7.82], [6.12, 1.98, 7.7], [0.02, 3.31, 8.41], [0.97, 7.83, 8.33], [3.92, 10.05, 10.28], [1.92, 0.44, 6.67], [1.59, 4.43, 1.3], [8.53, 0.24, 1.97], [1.34, 6.41, 10.83], [3.78, 2.94, 1.03], [2.91, 9.6, 1.77]]}}, "density": {"method": "The volume that VASP's r²SCAN gave after the learned potential's quench.", "known_error": "Against 31 measured amorphous metals it was 3% high on average, and its root-mean-square error in a change was 9%.", "g_per_cm3": 8.24}, "resistivity": {"method": "Calculated by the Kubo–Greenwood formula, in r²SCAN without spin, by our plane-wave PAW DFT code, at 500 eV on a shifted 3×3×3 mesh. The formula's delta function is broadened to a half-width of 0.1 eV at 1/e of its height. The conductivity is averaged over the axes. The structure is VASP's relaxed one, with no thermal motion, so the temperature enters only by the Fermi function. Spin–orbit coupling, localisation beyond the cell, and a real sample's impurities, voids and surfaces are left out.", "known_error": "It narrowly missed our bar on 93 measured amorphous metals with under 40% of Mn, Fe and Co. It was about 10% low on average, and the root-mean-square error of the logarithm was 26% (32% among films), against 53% for one constant. By a split made afterwards, the 71 that are based on transition metals give 21% against 28%, with 83% of clearly different pairs in the right order, where our bar is 85%. All ten that measure over 300 µΩ cm came out at 0.4 to 0.7 of that. Only one of the 93 held nitrogen, and none was a boride or phosphide of an early transition metal.", "cautions": ["Some of these results are doubtful; see the notes after them."], "at_300_k_microohm_cm": 174.0, "at_other_broadenings_microohm_cm": {"0.05 eV": 189.0, "0.2 eV": 162.0, "0.4 eV": 147.0}, "notes_on_the_results": {"cautions": ["In this cell, the program found no broadening at which the conductivity is level at 300 K.", "Among the checked alloys that were calculated at 100 to 200 µΩ cm, one constant did as well as this method (22%), so a small difference from another such alloy may not be real."]}}, "density_of_states": {"method": "Our sums over the same levels, in r²SCAN without spin, by our plane-wave PAW DFT code, each broadened by exp(−x²/s²) with s = 0.15 eV, and counting both spins.", "known_error": "It wasn't checked against measurements. A measured Sommerfeld coefficient is larger than the bare one, by the electrons' coupling to vibrations and spins.", "at_the_fermi_level_per_ev_and_atom": 0.58}, "run_times": ["r²SCAN ground state and Kubo–Greenwood sums in our DFT code (100 atoms): 173 s on 16 vCPUs (AMD EPYC)."]}